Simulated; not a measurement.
{"formula": "Zn(IO3)2", "space_group": "P2_1", "property": "phonon spectrum", "method": {"name": "harmonic phonons by finite displacements in r²SCAN", "program": "The DFT code for the forces and phonopy 4.13 for the dynamical matrices, with our own scripts for the force constants, their interpolation and the sums", "known_error": "In our tests of r²SCAN on insulators without moments, the highest optical frequency at Γ, without any longitudinal shift, was typically 1.3% from the measured one (91 crystals) and the entropy at 298 K 1.2% (62), with nine in ten within about 6 and 4%, but one soft polar mode was 30% too low. Those tests had phonopy's usual interpolation, and not this one, which hasn't been tested against measurement. It's least sure for the softest sound waves, which it can make too stiff or too soft, and so for the displacements, above all in layers, chains or molecules."}, "notes": ["The force constants are from frozen waves at 8 distinct wavevectors, on a superlattice that is at least 10 Å across. One further wave was calculated apart, and the interpolation doesn't use it.", "The LO–TO splitting is from Born charges and ε∞ found by perturbation theory with r²SCAN.", "The optical frequencies at Γ are without the shift of the longitudinal modes.", "The sums over the modes are given whether or not the crystal survives to each temperature, and leave out anharmonicity and thermal expansion.", "An instability between the calculated wavevectors could be missed, as could a weak one to a uniform strain.", "The Debye temperature is that of a Debye spectrum with the same mean frequency, and can lie far from the usual one, which rests on the sound waves.", "Wavevectors q are in the reciprocal axes of the conventional cell.", "The values leave out spin–orbit coupling.", "The remaining notes are on the crystal's structure and ground state.", "The gap in r²SCAN is typically 20 to 30% too narrow, by our tests."], "values": {"has_imaginary_modes": false, "highest_frequency_cm-1": 824, "optical_frequencies_at_gamma_cm-1": [60, 65, 80, 81, 101, 110, 110, 126, 130, 142, 148, 149, 154, 168, 170, 175, 176, 181, 188, 191, 205, 213, 220, 231, 239, 240, 263, 320, 321, 332, 342, 346, 354, 380, 381, 405, 417, 419, 441, 689, 709, 715, 715, 726, 731, 743, 769, 776, 785, 794, 818], "highest_longitudinal_frequency_at_gamma_cm-1": 824, "frequencies_at_zone_boundary_cm-1": {"q = (0, 0, 1/2)": [36, 36, 44, 47, 67, 81, 83, 92, 105, 112, 118, 121, 131, 142, 144, 160, 168, 169, 181, 186, 189, 194, 196, 209, 209, 221, 237, 242, 251, 261, 320, 326, 339, 348, 348, 356, 387, 390, 408, 412, 425, 440, 692, 701, 721, 727, 727, 734, 772, 773, 787, 794, 814, 821], "q = (0, 1/2, 1/2)": [46, 46, 60, 60, 71, 71, 94, 94, 103, 103, 126, 126, 137, 137, 151, 151, 168, 168, 176, 176, 188, 188, 206, 206, 214, 214, 239, 239, 257, 257, 320, 320, 333, 333, 357, 357, 379, 379, 420, 420, 446, 446, 702, 702, 718, 718, 734, 734, 746, 746, 786, 786, 806, 806], "q = (1/2, 0, 1/2)": [46, 58, 69, 78, 80, 84, 85, 87, 100, 106, 122, 127, 129, 139, 143, 152, 162, 162, 172, 177, 182, 189, 203, 203, 204, 210, 246, 255, 260, 272, 314, 327, 333, 343, 357, 360, 388, 397, 407, 417, 420, 425, 692, 697, 724, 725, 738, 750, 776, 779, 783, 797, 805, 807], "q = (1/2, 1/2, 1/2)": [53, 53, 66, 66, 78, 78, 89, 89, 106, 106, 122, 122, 142, 142, 151, 151, 162, 162, 182, 182, 196, 196, 206, 206, 213, 213, 240, 240, 262, 262, 312, 312, 332, 332, 357, 357, 392, 392, 410, 410, 427, 427, 709, 709, 720, 720, 737, 737, 761, 761, 783, 783, 804, 804], "q = (0, 1/2, 0)": [55, 55, 60, 60, 75, 75, 87, 87, 96, 96, 124, 124, 136, 136, 153, 153, 171, 171, 181, 181, 191, 191, 200, 200, 213, 213, 239, 239, 257, 257, 315, 315, 339, 339, 356, 356, 378, 378, 419, 419, 451, 451, 702, 702, 713, 713, 726, 726, 759, 759, 787, 787, 804, 804], "q = (1/2, 0, 0)": [56, 58, 69, 72, 73, 78, 89, 98, 108, 108, 118, 122, 130, 136, 142, 148, 162, 170, 171, 182, 188, 193, 195, 199, 207, 209, 242, 256, 260, 272, 316, 328, 335, 336, 348, 365, 389, 394, 410, 416, 422, 424, 712, 713, 720, 725, 733, 733, 773, 782, 783, 795, 803, 808], "q = (1/2, 1/2, 0)": [56, 56, 69, 69, 81, 81, 92, 92, 118, 118, 120, 120, 127, 127, 144, 144, 161, 161, 185, 185, 196, 196, 202, 202, 221, 221, 243, 243, 259, 259, 314, 314, 334, 334, 356, 356, 391, 391, 411, 411, 426, 426, 702, 702, 722, 722, 740, 740, 766, 766, 784, 784, 801, 801]}, "dispersion_cm-1": {"(ζ, 0, 0)": {"ζ = 0": [0, 0, 0, 60, 65, 80, 81, 101, 110, 110, 127, 130, 143, 148, 149, 155, 168, 171, 175, 181, 188, 188, 192, 206, 213, 220, 231, 239, 262, 263, 321, 331, 336, 342, 346, 359, 380, 384, 405, 417, 428, 442, 690, 709, 715, 724, 731, 743, 769, 775, 785, 794, 806, 820], "ζ = 1/4*": [33, 35, 59, 64, 70, 84, 90, 96, 102, 116, 124, 129, 133, 135, 149, 157, 163, 172, 177, 179, 186, 188, 194, 201, 209, 215, 236, 249, 262, 267, 321, 330, 333, 340, 346, 362, 383, 389, 405, 415, 425, 436, 708, 709, 718, 724, 731, 735, 770, 779, 783, 794, 805, 815], "ζ = 1/2": [56, 58, 69, 72, 73, 78, 89, 98, 108, 108, 118, 122, 130, 136, 142, 148, 162, 170, 171, 182, 188, 193, 195, 199, 207, 209, 242, 256, 260, 272, 316, 328, 335, 336, 348, 365, 389, 394, 410, 416, 422, 424, 712, 713, 720, 725, 733, 733, 773, 782, 783, 795, 803, 808]}, "(0, ζ, 0)": {"ζ = 0": [0, 0, 0, 60, 65, 80, 81, 103, 110, 111, 126, 130, 145, 149, 151, 154, 169, 170, 175, 176, 182, 188, 191, 205, 215, 220, 231, 239, 240, 265, 320, 331, 332, 343, 354, 354, 381, 386, 405, 419, 441, 465, 689, 709, 715, 716, 726, 731, 748, 776, 785, 794, 799, 818], "ζ = 1/4*": [29, 33, 47, 60, 75, 78, 82, 99, 101, 103, 125, 128, 140, 141, 152, 157, 171, 173, 178, 178, 189, 191, 194, 198, 212, 218, 236, 240, 247, 262, 316, 324, 334, 342, 354, 357, 378, 380, 413, 419, 443, 460, 695, 706, 713, 718, 726, 727, 750, 770, 784, 791, 800, 812], "ζ = 1/2": [55, 55, 60, 60, 75, 75, 87, 87, 96, 96, 124, 124, 136, 136, 153, 153, 171, 171, 181, 181, 191, 191, 200, 200, 213, 213, 239, 239, 257, 257, 315, 315, 339, 339, 356, 356, 378, 378, 419, 419, 451, 451, 702, 702, 713, 713, 726, 726, 759, 759, 787, 787, 804, 804]}, "(0, 0, ζ)": {"ζ = 0": [0, 0, 0, 60, 65, 80, 81, 101, 110, 110, 126, 130, 143, 148, 149, 156, 168, 170, 175, 177, 181, 188, 197, 207, 213, 222, 235, 239, 259, 263, 321, 323, 342, 346, 347, 355, 380, 401, 405, 417, 419, 442, 690, 709, 715, 717, 731, 743, 769, 776, 785, 793, 814, 822], "ζ = 1/4*": [20, 23, 38, 52, 62, 73, 92, 101, 105, 111, 122, 125, 136, 143, 147, 160, 163, 171, 179, 181, 189, 191, 196, 206, 212, 221, 237, 240, 255, 262, 320, 325, 340, 347, 348, 355, 382, 396, 407, 414, 422, 441, 691, 705, 717, 722, 730, 739, 770, 776, 785, 794, 814, 821], "ζ = 1/2": [36, 36, 44, 47, 67, 81, 83, 92, 105, 112, 118, 121, 131, 142, 144, 160, 168, 169, 181, 186, 189, 194, 196, 209, 209, 221, 237, 242, 251, 261, 320, 326, 339, 348, 348, 356, 387, 390, 408, 412, 425, 440, 692, 701, 721, 727, 727, 734, 772, 773, 787, 794, 814, 821]}}, "density_of_states": {"bin_width_cm-1": 50, "percent_of_modes": [2, 12, 13, 14, 10, 4, 8, 7, 7, 0, 0, 0, 0, 1, 11, 7, 4]}, "mean_frequency_cm-1": 334, "mean_frequency_by_element_cm-1": {"Zn": 164, "I": 197, "O": 407}, "debye_temperature_of_the_mean_frequency_K": 640, "widest_gap_cm-1": 224, "branch_groups": [{"branches": 26, "range_cm-1": [0, 222], "kinetic_energy_percent": {"O": 42, "I": 37, "Zn": 21}}, {"branches": 4, "range_cm-1": [231, 272], "kinetic_energy_percent": {"O": 87}}, {"branches": 6, "range_cm-1": [312, 365], "kinetic_energy_percent": {"O": 90}}, {"branches": 6, "range_cm-1": [377, 465], "kinetic_energy_percent": {"O": 90}}, {"branches": 12, "range_cm-1": [689, 824], "kinetic_energy_percent": {"O": 90, "I": 10}}], "zero_point_energy_meV_per_atom": 62.0, "vibrational_free_energy_meV_per_atom": {"50 K": 62, "100 K": 59, "200 K": 46, "298 K": 25, "600 K": -75, "1000 K": -264}, "vibrational_entropy_J_per_K_mol_atoms": {"50 K": 2.5, "100 K": 7.6, "200 K": 16.8, "298 K": 24.0, "600 K": 39.0, "1000 K": 51.2}, "isochoric_heat_capacity_J_per_K_mol_atoms": {"50 K": 4.7, "100 K": 10.2, "200 K": 16.3, "298 K": 19.5, "600 K": 23.1, "1000 K": 24.2}, "isochoric_specific_heat_at_298_K_J_per_g_K": 0.422, "mean_on_site_force_constant_N_per_m": {"Zn": 127, "I": 602, "O": 213}, "rms_displacement_along_one_axis_at_298_K_Å": {"Zn": 0.104, "I": 0.092, "O": 0.122}, "rms_displacement_along_one_axis_at_0_K_Å": {"Zn": 0.046, "I": 0.036, "O": 0.065}, "rms_displacement_by_axis_at_298_K_Å": {"Zn": {"a": 0.093, "b": 0.123, "c": 0.092}, "I": {"a": 0.091, "b": 0.094, "c": 0.089}, "O": {"a": 0.114, "b": 0.134, "c": 0.117}}}, "structure": {"cell": {"a": 5.493, "b": 5.176, "c": 9.42, "beta": 90.47}, "sites": [["Zn", "2a", 0.2312, 0, 0.2449], ["I", "2a", 0.2629, 0.433, 0.5669], ["I", "2a", 0.2698, 0.9139, 0.8995], ["O", "2a", 0.0129, 0.769, 0.3751], ["O", "2a", 0.0929, 0.7167, 0.776], ["O", "2a", 0.1507, 0.7902, 0.066], ["O", "2a", 0.338, 0.2219, 0.419], ["O", "2a", 0.4465, 0.2318, 0.1036], ["O", "2a", 0.4704, 0.2828, 0.6948]], "relaxed_in": "r²SCAN", "starting_structure": "a calculated one from the Materials Project"}, "ground_state": {"method": "r²SCAN", "program": "dft", "energy_above_hull_meV_per_atom": 0, "magnetic_order": "none"}, "notes_on_the_results": {"notes": ["For the interpolation, each force constant, apart from the dipoles' part, which is summed by Ewald's method, is shared among its pair's periodic images, with weights that fall as the seventh power of their distance, and the shares are then adjusted to meet Born and Huang's conditions of rotational invariance and zero stress. That leaves the modes at the superlattice's own wavevectors as they were calculated.", "Calculated apart, the lowest mode is 17 cm⁻¹ at q = (1/8, 0, 0), where the interpolation gives 17.", "The zone's boundary is listed only where a wave doubles the cell. The softest mode there has 69% of its kinetic energy on I and 24% on O. O moves furthest.", "The dispersion's lines are in the reciprocal axes of the conventional cell, and run from Γ up to the wave that doubles the primitive cell. A point with * is interpolated, which is least sure for the lowest branches, and can make a real mode imaginary, or an imaginary one real. At ζ = 0 the longitudinal modes have their shift for that direction."]}, "run_times": {"this_property": ["r²SCAN single point (18 atoms, 64 k-points): 24 s on 4 vCPUs (AMD EPYC).", "r²SCAN single point, 271 runs: from 6 s (18 atoms, 64 k-points) to 3.0 min (144 atoms, 15 k-points) on 16 vCPUs (AMD EPYC), summing to 2.0 h.", "r²SCAN DFPT permittivity and Born charges with their ground state (18 atoms, 36 k-points, further k-points of its own for the field's response): 19 s on 16 vCPUs (AMD EPYC).", "phonopy, phonon spectrum and thermal properties from given force constants (18 atoms): 5 s on 4 vCPUs (AMD EPYC).", "phonopy, phonon spectrum and thermal properties from given force constants (18 atoms): 26 s on 1 vCPU (Intel Xeon).", "phonopy, phonon density of states from given force constants (18 atoms): 7 s on 1 vCPU (Intel Xeon).", "phonopy, phonon dispersion from given force constants (18 atoms): 1 s on 1 vCPU (Intel Xeon).", "Together these used 32 vCPU-hours."]}}